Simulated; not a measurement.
{"formula": "Cs2CuVCl6", "space_group": "P-3m1", "property": "magnetic ordering temperature, exchange couplings and magnons", "method": {"name": "r²SCAN+U+rVV10 (U = 1 eV on V) fit to collinear orders' energies, with a classical Monte Carlo", "program": "The DFT code and UppASD 6.0.2", "known_error": "On oxides and fluorides with a U it was mostly too low, and came within a quarter of the measured ordering temperature for 7 of 9 in our first test but only 1 of 11 in a second, where it gave 0.1 to 2 times the measured one, and it was far too high for a ferromagnetic iodide."}, "notes": ["These values belong to the calculated collinear order, which may well not be the real one, and another order would have others.", "The couplings are from the energies of collinear orders, with the relaxed crystal held. 12 runs were made, in cells of up to 40 atoms. The k-meshes have 20 to 48 points.", "The model leaves out anisotropy, which can hold a collinear order against a small gain.", "The Curie–Weiss temperature is much rougher than an ordering temperature, and can have the wrong sign where couplings compete.", "A coupling's neighbours are the number of such pairs that an atom of its first site has, on average.", "With the same couplings, quantum spins S would have mean-field and Curie–Weiss temperatures (S + 1)/S times as large as these classical ones.", "With a U the couplings and magnons may still be too strong. Classical spins order too low, which can hide that in the temperature.", "The remaining notes are on the crystal's structure and ground state.", "In our tests on five chlorides and bromides, the gap in r²SCAN with a U was up to 1.5 eV too narrow.", "r²SCAN+U+rVV10 can choose the wrong magnetic order, or give one to a crystal that really has none."], "caution": "Some of these results are doubtful; see the notes after them.", "values": {"curie_temperature_K": null, "mean_field_temperature_K": null, "curie_weiss_temperature_K": 20, "model_keeps_the_order": false, "magnon_bandwidth_meV": null, "mean_spins_with_what_they_induce_μB": {"V": 2.0}, "chief_couplings": [{"pair": "V–V", "distance_Å": 5.85, "neighbours": 2, "J_meV": 2.63}, {"pair": "V–V", "distance_Å": 7.17, "neighbours": 6, "J_meV": -0.05}, {"pair": "V–V", "distance_Å": 9.25, "neighbours": 12, "J_meV": 0.01}]}, "structure": {"cell": {"a": 7.165, "c": 5.854}, "sites": [["Cs", "2d", "1/3", "2/3", 0.2392], ["Cu", "1a", 0, 0, 0], ["V", "1b", 0, 0, 0.5], ["Cl", "6i", 0.1589, 0.8411, 0.7366]], "relaxed_in": "r²SCAN+U+rVV10 (U = 1 eV on V)", "starting_structure": "a calculated one, made by putting other elements into a structure from the Materials Project or the Crystallography Open Database and relaxing it with the learned potential PET-OMat"}, "ground_state": {"method": "r²SCAN+U+rVV10", "program": "dft", "energy_above_hull_meV_per_atom": 0, "magnetic_order": "ferromagnetic", "kind_of_order_is_decided_in_this_method": false}, "notes_on_the_results": {"notes": ["They are fitted to E = −Σ J e·e over pairs of unit vectors, so a positive J favours parallel spins. There are 3 couplings, out to 9.3 Å, which take in those of longer bonds. The fit misses the energies by 0.02 meV per spin, where those energies span 5.5 meV per spin. One of the orders lies 0.14 meV per spin below the calculated order.", "All of one atom's couplings add up to: V +5.07 meV.", "Cooled in UppASD, the model ends in a spiral or canted state, 0.14 meV per spin below this order. That gain is 5.3% of the cooled state's energy. In that state the V–V pairs at 7.17 Å that are parallel in this order have a mean cosine of −0.50, and the V–V pairs at 9.25 Å that are parallel in this order have a mean cosine of −0.50.", "In a classical Monte Carlo (UppASD) the cooled state orders at 3.3 K, against 21 K in mean field. Since that state isn't the collinear order that was calculated, neither of its temperatures is given as a value. Its couplings of over a twentieth of the strongest join the spins only into chains. The Monte Carlo's figure then rests on what little holds the order together, and on the shape of the sample that was simulated, so it isn't given as a value. Whether and where the real crystal orders would also depend on quantum fluctuations and on the anisotropy, which is left out.", "The remaining notes are on the crystal's structure and ground state.", "The magnetic order is undecided, since the lowest states are too close to rank with confidence."]}, "run_times": {"this_property": ["r²SCAN+U+rVV10 single point, 12 runs (spin-polarised): from 8 s (20 atoms, 48 k-points) to 74 s (40 atoms, 24 k-points) on 16 vCPUs, summing to 5.5 min.", "UppASD, classical Heisenberg Monte Carlo temperature scan with the model's ground state (1 spin and 10 couplings per cell, supercells of some thousands of spins): 22 s on 16 vCPUs (Intel Xeon).", "Together these used 94 vCPU-minutes."]}}